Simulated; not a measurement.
{"formula": "YGaO3", "space_group": "Pnma", "property": "point defect", "of": {"defect": "Zr on Y's site"}, "method": {"name": "HSE06 supercell at one k-point, with the atoms held where r²SCAN left them after a search in PBEsol, and corrected for its size", "program": "VASP 6.6.1, with our DFT code for the band gap and the permittivities, and pydefect 0.10.1 for the correction", "known_error": "Twenty donors' levels were 0.13 eV from measured ones on average, but the eight deeper than 0.1 eV were 0.3 off and the worst 1.2."}, "notes": ["Charges from +1 to −1 were calculated, in a supercell of 80 atoms whose images lie 10.5 Å apart. There, at one mean-value k-point, away from Γ, VASP relaxed nine defect structures with PBEsol, and then, with r²SCAN, the best at each charge that the defect held. A relaxation stops, often at its first step in the second functional, once it is predicted to gain under 4 meV more in the first or 8 meV in the second, and that gain is counted. One that runs out of steps may have up to 50 meV left. The size correction (after Kumagai and Oba) uses a static permittivity of 17.5 to 19.9 by axis.", "Only the nearest neighbours are listed, so longer bonds may be left out.", "The remaining notes are on the crystal's structure and ground state.", "The gap in r²SCAN is typically 20 to 30% too narrow, by our tests."], "caution": "Some of these results are doubtful; see the notes after them.", "values": {"host_band_gap_eV": 5.82, "stable_charges": [1, 0], "further_charges_may_be_stable": true, "transition_levels": [{"charges": "+1/0", "above_valence_band_eV": null, "below_conduction_band_eV": null}]}, "structure": {"cell": {"a": 5.536, "b": 7.545, "c": 5.256}, "sites": [["Y", "4c", 0.0671, 0.25, 0.4821], ["Ga", "4a", 0, 0, 0], ["O", "4c", 0.4651, 0.25, 0.6057], ["O", "8d", 0.197, 0.5543, 0.6952]], "relaxed_in": "r²SCAN", "starting_structure": "a calculated one from the Materials Cloud three-dimensional crystals database, as copied in the data set Massive Atomic Diversity"}, "ground_state": {"method": "r²SCAN", "program": "our DFT code", "energy_above_hull_meV_per_atom": 31, "magnetic_order": "none"}, "notes_on_the_results": {"notes": ["VASP then ran HSE06 on two of the defect's structures and on the perfect cell, with the atoms held. Those are the states that were stable in r²SCAN or might become so, and the hybrid hasn't tested any other charge. The valence-band top is the perfect cell's highest level, moved by r²SCAN's step from its k-point to the true top, and the gap of 5.8 eV is HSE06's by our DFT code.", "As the Fermi level rises through the gap, the defect's charge goes from +1 to 0. (+1/0) isn't settled: at a charge of 0, the study in r²SCAN, with self-interaction taken out, traps its electron, and the hybrid binds it less than that study does, and by under 0.6 eV if at all, on a structure from that study. It isn't known whether the defect can turn negative.", "Counting from the valence-band top, the study from r²SCAN's energies, in the same gap, has (+1/0) at 5.04 eV. That study's energy at a charge of 0 isn't plain r²SCAN's, whose self-interaction tends to spread a carrier. The trapped electron's energy is taken from its orbital, as calculated in the same structure without that carrier.", "At a charge of +1, it has 8 O at 2.11 to 2.63 Å, where Y had 8 O at 2.24 to 2.65 Å.", "With self-interaction taken out, the study in r²SCAN traps an electron 0.78 eV from the conduction-band bottom, at a charge of 0. Methods can differ by half an eV or more on such a carrier, even on one structure.", "Where Zr has a partly filled d or f shell, its levels are less sure, since its structures and spins are r²SCAN's, and a hybrid too can misplace such a shell. At a charge of −1 the extra electrons spread widely from each of the search's usual starting structures that settled in PBEsol, whose conduction band lies too low. So four distorted starting structures were relaxed again at a k-point where that band lies 0.47 eV higher. The lowest structure that kept those electrons localised was relaxed in r²SCAN at the usual k-point, and kept them there too.", "These further numbers aren't settled. A state at a charge of 0 isn't counted, since a carrier is bound less than in r²SCAN with its self-interaction taken out. If it is counted, then by HSE06's own states, at +1 and 0, (+1/0) lies 0.25 eV below the conduction-band bottom.", "No starting structure put a second electron into the first one's distortion, so a state with two may lie lower than any here, which would deepen its level or add one.", "HSE06 often makes so wide a gap too narrow, by a few tenths of an eV or, in the widest, by over 2 eV, so levels may lie further from one edge or both than is given, and one just inside the true gap may be missed."]}, "run_times": {"this_property": ["Our DFT code, r²SCAN single point (20 atoms, 54 k-points): 10 s on 4 vCPUs (AMD EPYC).", "Our DFT code, HSE06 single point with band energies (20 atoms, 24 k-points, bands at 2 k-points): 43 s on 16 vCPUs (AMD EPYC).", "Our DFT code, r²SCAN single point with band energies (20 atoms, 96 k-points, bands at 4 k-points): 16 s on 4 vCPUs (AMD EPYC).", "Our DFT code, r²SCAN DFPT Γ-point phonons, permittivity and Born charges with their ground state (20 atoms, 54 k-points, further k-points of its own for the field's response): 30 s on 16 vCPUs (AMD EPYC).", "pydefect, finite-size charge corrections, 16 runs: 2 to 3 s each on 4 vCPUs, summing to 42 s.", "Its runs, timed or not, include those on the perfect crystal, and the semilocal search for the defect's structures."]}}